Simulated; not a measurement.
{"formula": "FeRh2O6", "space_group": "P-31m", "property": "band gap", "method": {"name": "HSE06, without phonons or spin–orbit coupling", "program": "dft", "known_error": "In our tests HSE06 and r²SCAN disagreed on which magnets are half-metals, as on Co₂MnSi and Co₂FeSi, and we have no test of one spin's gap against measurement."}, "notes": ["HSE06 exaggerates a metal's splitting of the spins, and can make a half-metal of one that really has no such gap, or no moments.", "The calculation keeps the crystal's symmetry, so it could miss a gap that needs orbitals or charges to order, or atoms to pair.", "Spin–orbit coupling, which is left out, can open a gap in a partly filled 4d or 5d shell.", "An atomic sphere holds only a third to three quarters of a 4d or 5d ion's spin.", "The remaining notes are on the crystal's structure and ground state.", "r²SCAN+U can choose the wrong magnetic order, or give one to a crystal that really has none."], "caution": "The crystal's structure or ground state is in some doubt; see the notes after the results.", "values": {"band_gap_eV": 0.0, "gap_of_one_spin_eV": 2.45}, "structure": {"cell": {"a": 4.991, "c": 4.325}, "sites": [["Fe", "1a", 0, 0, 0], ["Rh", "2d", "1/3", "2/3", 0.5], ["O", "6k", 0.3435, 0, 0.2512]], "relaxed_in": "r²SCAN+U (U = 2.5 eV on Fe)", "starting_structure": "a calculated one from the Alexandria database"}, "ground_state": {"method": "r²SCAN+U", "program": "dft", "energy_above_hull_meV_per_atom": 137, "band_gap_eV": 0.0, "magnetic_order": "ferrimagnetic", "kind_of_order_is_decided_in_this_method": false}, "notes_on_the_results": {"notes": ["It is a half-metal in HSE06: the minority spin has a gap of 2.45 eV, with the Fermi level about 0.9 eV above the gap's lower edge.", "In r²SCAN+U it is a half-metal too.", "The remaining notes are on the crystal's structure and ground state.", "The magnetic order is undecided, since the lowest states are too close to rank with confidence.", "The Rh ions lie on a symmetry axis and, by a rough count from the net moment, may have their d level partly filled. Uniform strains that split it led to no clearly lower state, but no run started from a Jahn–Teller distortion that alternates from ion to ion. So r²SCAN+U could have missed a gap that needs such a distortion, or an order of the orbitals or charges.", "The crystal comes out as a metal with its U, which suits insulators: a U favours moments, and an order of charges or orbitals that would open a gap can be missed.", "The ground state leaves out spin–orbit coupling, which is strong on Rh, and can change or remove the moments, and with them the order and any gap."]}, "run_times": {"this_property": ["HSE06 single point with band energies, 2 runs (9 atoms, 192 k-points, bands at 11 k-points, spin-polarised): 42 to 49 s each on 16 vCPUs (AMD EPYC).", "PBEsol+U single point, 4 runs (9 atoms, 36 k-points, spin-polarised): 6 to 8 s each on 4 vCPUs (AMD EPYC), summing to 27 s.", "PBEsol+U search for the lowest filling of the orbitals (9 atoms, 36 k-points, spin-polarised, light settings): 14 s on 4 vCPUs (AMD EPYC).", "Together these used 27 vCPU-minutes."]}}